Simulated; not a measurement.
{"series": "dissociative adsorption, as the crystal changes (reaction: SiH₄(g) → SiH₃* + H*; face: (110); cover of the other sites: none; site: two bonded surface atoms)", "what_changes": "the crystal", "about": "These values are gathered from the members' own records, and the series may have further members that aren't given here. A pair of members is compared in the methods that have both. The methods disagree on it if two put it in opposite orders, each by more than any stated margin, and it's otherwise too close to tell if one is within that margin. Signs are counted likewise. A percentage is null where the mean size is within the margin. Agreement between methods doesn't show that they're right.", "quantities": [{"quantity": "the barrier from the lowest earlier minimum on the surface to the saddle, in eV", "methods_and_checks": ["Plane-wave PAW DFT on slabs in VASP 6.6.1, with no zero-point terms. A learned potential proposed the structures, r²SCAN+rVV10 converged them, and any other method is a single point on those. This sort of step missed our check against measurements. Against 3 measured activation energies of hydrides' and HCl's sticking on Si(001) and Ge(001), with zero-point terms added and the lowest of our mechanisms for each, r²SCAN+rVV10 was off by 0.33 eV on average (98% of their mean size), and too low in each. On the same structures the error was 0.26 eV (77%) in HSE06-D3(BJ), 0.21 eV (62%) in rev-vdW-DF2, 0.19 eV (57%) in RPBE. An apparent activation energy of sticking is only a rough measure of the saddle's energy from the gas. These checks, and any counts of repeated searches, are from calculations in our DFT code, another code. On our DFT code's structures for 81 cases, VASP's barriers and energies differed from that code's by a mean 0.016 eV in r²SCAN+rVV10 (1.4% of their mean size), by 0.009 eV or less in HSE06-D3(BJ) and RPBE (under 1%), and by 0.031 eV in rev-vdW-DF2 (3%). In the 38 quickest of 64 cases that were repeated whole, r²SCAN+rVV10's values differed by a median 0.013 eV (1%). But three of those searches ended with another path or site, and had values up to fourfold, or 1.5 eV, apart. RPBE has no dispersion term, so can put a state that dispersion binds, as it does a large adsorbed molecule, far too high. The methods' agreement is therefore also counted without it."], "members": [{"member": "AlAs, at two bonded surface atoms (bare Al and bare As)", "r²SCAN+rVV10": 0.76, "HSE06-D3(BJ)": 0.76, "rev-vdW-DF2": 0.79, "RPBE": 0.87}, {"member": "GaP, at two bonded surface atoms (bare Ga and bare P)", "r²SCAN+rVV10": 1.08, "HSE06-D3(BJ)": 1.07, "rev-vdW-DF2": 1.13, "RPBE": 1.26}, {"member": "InP, at two bonded surface atoms (bare In and bare P)", "r²SCAN+rVV10": 1.21, "HSE06-D3(BJ)": 1.2, "rev-vdW-DF2": 1.21, "RPBE": 1.16}], "agreement": {"margin": 0.03, "all methods but RPBE": {"on_each_member's_sign": {"agree": 3, "disagree": 0}, "on_each_pair's_order": {"agree": 3, "disagree": 0}}, "all methods": {"on_each_member's_sign": {"agree": 3, "disagree": 0}, "on_each_pair's_order": {"agree": 2, "disagree": 1}}, "HSE06-D3(BJ) against r²SCAN+rVV10": {"on_each_member's_sign": {"agree": 3, "disagree": 0}, "on_each_pair's_order": {"agree": 3, "disagree": 0}, "mean_difference": -0.00667, "mean_absolute_difference_as_percent_of_the_mean_size": 0.7, "mean_absolute_difference_in_changes_between_members_as_percent_of_their_mean_size": 2.2}, "rev-vdW-DF2 against r²SCAN+rVV10": {"on_each_member's_sign": {"agree": 3, "disagree": 0}, "on_each_pair's_order": {"agree": 3, "disagree": 0}, "mean_difference": 0.0267, "mean_absolute_difference_as_percent_of_the_mean_size": 2.6, "mean_absolute_difference_in_changes_between_members_as_percent_of_their_mean_size": 11.1}, "RPBE against r²SCAN+rVV10": {"on_each_member's_sign": {"agree": 3, "disagree": 0}, "on_each_pair's_order": {"agree": 2, "disagree": 1}, "mean_difference": 0.08, "mean_absolute_difference_as_percent_of_the_mean_size": 11.1, "mean_absolute_difference_in_changes_between_members_as_percent_of_their_mean_size": 51.1}}}, {"quantity": "the largest rise on the whole way from the reactants to the products, any desorption included, in eV", "methods_and_checks": ["Plane-wave PAW DFT on slabs in VASP 6.6.1, with no zero-point terms. A learned potential proposed the structures, r²SCAN+rVV10 converged them, and any other method is a single point on those. This sort of step missed our check against measurements. Against 3 measured activation energies of hydrides' and HCl's sticking on Si(001) and Ge(001), with zero-point terms added and the lowest of our mechanisms for each, r²SCAN+rVV10 was off by 0.33 eV on average (98% of their mean size), and too low in each. On the same structures the error was 0.26 eV (77%) in HSE06-D3(BJ), 0.21 eV (62%) in rev-vdW-DF2, 0.19 eV (57%) in RPBE. An apparent activation energy of sticking is only a rough measure of the saddle's energy from the gas. These checks, and any counts of repeated searches, are from calculations in our DFT code, another code. On our DFT code's structures for 81 cases, VASP's barriers and energies differed from that code's by a mean 0.016 eV in r²SCAN+rVV10 (1.4% of their mean size), by 0.009 eV or less in HSE06-D3(BJ) and RPBE (under 1%), and by 0.031 eV in rev-vdW-DF2 (3%). In the 38 quickest of 64 cases that were repeated whole, r²SCAN+rVV10's values differed by a median 0.013 eV (1%). But three of those searches ended with another path or site, and had values up to fourfold, or 1.5 eV, apart. RPBE has no dispersion term, so can put a state that dispersion binds, as it does a large adsorbed molecule, far too high. The methods' agreement is therefore also counted without it."], "members": [{"member": "AlAs, at two bonded surface atoms (bare Al and bare As)", "r²SCAN+rVV10": 0.76, "HSE06-D3(BJ)": 0.76, "rev-vdW-DF2": 0.79, "RPBE": 0.91}, {"member": "GaP, at two bonded surface atoms (bare Ga and bare P)", "r²SCAN+rVV10": 1.08, "HSE06-D3(BJ)": 1.07, "rev-vdW-DF2": 1.13, "RPBE": 1.38}, {"member": "InP, at two bonded surface atoms (bare In and bare P)", "r²SCAN+rVV10": 1.21, "HSE06-D3(BJ)": 1.2, "rev-vdW-DF2": 1.21, "RPBE": 1.26}], "agreement": {"margin": 0.03, "all methods but RPBE": {"on_each_member's_sign": {"agree": 3, "disagree": 0}, "on_each_pair's_order": {"agree": 3, "disagree": 0}}, "all methods": {"on_each_member's_sign": {"agree": 3, "disagree": 0}, "on_each_pair's_order": {"agree": 2, "disagree": 1}}, "HSE06-D3(BJ) against r²SCAN+rVV10": {"on_each_member's_sign": {"agree": 3, "disagree": 0}, "on_each_pair's_order": {"agree": 3, "disagree": 0}, "mean_difference": -0.00667, "mean_absolute_difference_as_percent_of_the_mean_size": 0.7, "mean_absolute_difference_in_changes_between_members_as_percent_of_their_mean_size": 2.2}, "rev-vdW-DF2 against r²SCAN+rVV10": {"on_each_member's_sign": {"agree": 3, "disagree": 0}, "on_each_pair's_order": {"agree": 3, "disagree": 0}, "mean_difference": 0.0267, "mean_absolute_difference_as_percent_of_the_mean_size": 2.6, "mean_absolute_difference_in_changes_between_members_as_percent_of_their_mean_size": 11.1}, "RPBE against r²SCAN+rVV10": {"on_each_member's_sign": {"agree": 3, "disagree": 0}, "on_each_pair's_order": {"agree": 2, "disagree": 1}, "mean_difference": 0.167, "mean_absolute_difference_as_percent_of_the_mean_size": 16.4, "mean_absolute_difference_in_changes_between_members_as_percent_of_their_mean_size": 55.6}}}, {"quantity": "the saddle's energy from the gas, in eV", "methods_and_checks": ["Plane-wave PAW DFT on slabs in VASP 6.6.1, with no zero-point terms. A learned potential proposed the structures, r²SCAN+rVV10 converged them, and any other method is a single point on those. This sort of step missed our check against measurements. Against 3 measured activation energies of hydrides' and HCl's sticking on Si(001) and Ge(001), with zero-point terms added and the lowest of our mechanisms for each, r²SCAN+rVV10 was off by 0.33 eV on average (98% of their mean size), and too low in each. On the same structures the error was 0.26 eV (77%) in HSE06-D3(BJ), 0.21 eV (62%) in rev-vdW-DF2, 0.19 eV (57%) in RPBE. An apparent activation energy of sticking is only a rough measure of the saddle's energy from the gas. These checks, and any counts of repeated searches, are from calculations in our DFT code, another code. On our DFT code's structures for 81 cases, VASP's barriers and energies differed from that code's by a mean 0.016 eV in r²SCAN+rVV10 (1.4% of their mean size), by 0.009 eV or less in HSE06-D3(BJ) and RPBE (under 1%), and by 0.031 eV in rev-vdW-DF2 (3%). In the 38 quickest of 64 cases that were repeated whole, r²SCAN+rVV10's values differed by a median 0.013 eV (1%). But three of those searches ended with another path or site, and had values up to fourfold, or 1.5 eV, apart. RPBE has no dispersion term, so can put a state that dispersion binds, as it does a large adsorbed molecule, far too high. The methods' agreement is therefore also counted without it."], "members": [{"member": "AlAs, at two bonded surface atoms (bare Al and bare As)", "r²SCAN+rVV10": 0.31, "HSE06-D3(BJ)": 0.21, "rev-vdW-DF2": 0.39, "RPBE": 0.91}, {"member": "GaP, at two bonded surface atoms (bare Ga and bare P)", "r²SCAN+rVV10": 0.69, "HSE06-D3(BJ)": 0.58, "rev-vdW-DF2": 0.78, "RPBE": 1.38}, {"member": "InP, at two bonded surface atoms (bare In and bare P)", "r²SCAN+rVV10": 0.85, "HSE06-D3(BJ)": 0.75, "rev-vdW-DF2": 0.88, "RPBE": 1.26}], "agreement": {"margin": 0.03, "all methods but RPBE": {"on_each_member's_sign": {"agree": 3, "disagree": 0}, "on_each_pair's_order": {"agree": 3, "disagree": 0}}, "all methods": {"on_each_member's_sign": {"agree": 3, "disagree": 0}, "on_each_pair's_order": {"agree": 2, "disagree": 1}}, "HSE06-D3(BJ) against r²SCAN+rVV10": {"on_each_member's_sign": {"agree": 3, "disagree": 0}, "on_each_pair's_order": {"agree": 3, "disagree": 0}, "mean_difference": -0.103, "mean_absolute_difference_as_percent_of_the_mean_size": 16.8, "mean_absolute_difference_in_changes_between_members_as_percent_of_their_mean_size": 1.9}, "rev-vdW-DF2 against r²SCAN+rVV10": {"on_each_member's_sign": {"agree": 3, "disagree": 0}, "on_each_pair's_order": {"agree": 3, "disagree": 0}, "mean_difference": 0.0667, "mean_absolute_difference_as_percent_of_the_mean_size": 10.8, "mean_absolute_difference_in_changes_between_members_as_percent_of_their_mean_size": 11.1}, "RPBE against r²SCAN+rVV10": {"on_each_member's_sign": {"agree": 3, "disagree": 0}, "on_each_pair's_order": {"agree": 2, "disagree": 1}, "mean_difference": 0.567, "mean_absolute_difference_as_percent_of_the_mean_size": 91.9, "mean_absolute_difference_in_changes_between_members_as_percent_of_their_mean_size": 51.9}}}, {"quantity": "the adsorption energy, in eV", "methods_and_checks": ["Plane-wave PAW DFT on slabs in VASP 6.6.1, with no zero-point terms. A learned potential proposed the structures, r²SCAN+rVV10 converged them, and any other method is a single point on those. This sort of step missed our check against measurements. Against 3 measured activation energies of hydrides' and HCl's sticking on Si(001) and Ge(001), with zero-point terms added and the lowest of our mechanisms for each, r²SCAN+rVV10 was off by 0.33 eV on average (98% of their mean size), and too low in each. On the same structures the error was 0.26 eV (77%) in HSE06-D3(BJ), 0.21 eV (62%) in rev-vdW-DF2, 0.19 eV (57%) in RPBE. An apparent activation energy of sticking is only a rough measure of the saddle's energy from the gas. These checks, and any counts of repeated searches, are from calculations in our DFT code, another code. On our DFT code's structures for 81 cases, VASP's barriers and energies differed from that code's by a mean 0.016 eV in r²SCAN+rVV10 (1.4% of their mean size), by 0.009 eV or less in HSE06-D3(BJ) and RPBE (under 1%), and by 0.031 eV in rev-vdW-DF2 (3%). In the 38 quickest of 64 cases that were repeated whole, r²SCAN+rVV10's values differed by a median 0.013 eV (1%). But three of those searches ended with another path or site, and had values up to fourfold, or 1.5 eV, apart. RPBE has no dispersion term, so can put a state that dispersion binds, as it does a large adsorbed molecule, far too high. The methods' agreement is therefore also counted without it."], "members": [{"member": "AlAs, at two bonded surface atoms (bare Al and bare As)", "r²SCAN+rVV10": -0.45, "HSE06-D3(BJ)": -0.55, "rev-vdW-DF2": -0.4, "RPBE": 0.03}, {"member": "GaP, at two bonded surface atoms (bare Ga and bare P)", "r²SCAN+rVV10": -0.39, "HSE06-D3(BJ)": -0.49, "rev-vdW-DF2": -0.35, "RPBE": 0.12}, {"member": "InP, at two bonded surface atoms (bare In and bare P)", "r²SCAN+rVV10": -0.36, "HSE06-D3(BJ)": -0.45, "rev-vdW-DF2": -0.33, "RPBE": 0.1}], "agreement": {"margin": 0.03, "all methods but RPBE": {"on_each_member's_sign": {"agree": 3, "disagree": 0}, "on_each_pair's_order": {"agree": 2, "disagree": 0, "too_close_to_tell": 1}}, "all methods": {"on_each_member's_sign": {"agree": 0, "disagree": 2, "too_close_to_tell": 1}, "on_each_pair's_order": {"agree": 2, "disagree": 0, "too_close_to_tell": 1}}, "HSE06-D3(BJ) against r²SCAN+rVV10": {"on_each_member's_sign": {"agree": 3, "disagree": 0}, "on_each_pair's_order": {"agree": 2, "disagree": 0, "too_close_to_tell": 1}, "mean_difference": -0.0967, "mean_absolute_difference_as_percent_of_the_mean_size": 24.2, "mean_absolute_difference_in_changes_between_members_as_percent_of_their_mean_size": 11.1}, "rev-vdW-DF2 against r²SCAN+rVV10": {"on_each_member's_sign": {"agree": 3, "disagree": 0}, "on_each_pair's_order": {"agree": 2, "disagree": 0, "too_close_to_tell": 1}, "mean_difference": 0.04, "mean_absolute_difference_as_percent_of_the_mean_size": 10.0, "mean_absolute_difference_in_changes_between_members_as_percent_of_their_mean_size": 22.2}, "RPBE against r²SCAN+rVV10": {"on_each_member's_sign": {"agree": 0, "disagree": 2, "too_close_to_tell": 1}, "on_each_pair's_order": {"agree": 2, "disagree": 0, "too_close_to_tell": 1}, "mean_difference": 0.483, "mean_absolute_difference_as_percent_of_the_mean_size": 120.8, "mean_absolute_difference_in_changes_between_members_as_percent_of_their_mean_size": 55.6}}}, {"quantity": "the reaction energy, in eV", "methods_and_checks": ["Plane-wave PAW DFT on slabs in VASP 6.6.1, with no zero-point terms. A learned potential proposed the structures, r²SCAN+rVV10 converged them, and any other method is a single point on those. This sort of step missed our check against measurements. Against 3 measured activation energies of hydrides' and HCl's sticking on Si(001) and Ge(001), with zero-point terms added and the lowest of our mechanisms for each, r²SCAN+rVV10 was off by 0.33 eV on average (98% of their mean size), and too low in each. On the same structures the error was 0.26 eV (77%) in HSE06-D3(BJ), 0.21 eV (62%) in rev-vdW-DF2, 0.19 eV (57%) in RPBE. An apparent activation energy of sticking is only a rough measure of the saddle's energy from the gas. These checks, and any counts of repeated searches, are from calculations in our DFT code, another code. On our DFT code's structures for 81 cases, VASP's barriers and energies differed from that code's by a mean 0.016 eV in r²SCAN+rVV10 (1.4% of their mean size), by 0.009 eV or less in HSE06-D3(BJ) and RPBE (under 1%), and by 0.031 eV in rev-vdW-DF2 (3%). In the 38 quickest of 64 cases that were repeated whole, r²SCAN+rVV10's values differed by a median 0.013 eV (1%). But three of those searches ended with another path or site, and had values up to fourfold, or 1.5 eV, apart. RPBE has no dispersion term, so can put a state that dispersion binds, as it does a large adsorbed molecule, far too high. The methods' agreement is therefore also counted without it."], "members": [{"member": "AlAs, at two bonded surface atoms (bare Al and bare As)", "r²SCAN+rVV10": -0.75, "HSE06-D3(BJ)": -0.92, "rev-vdW-DF2": -0.68, "RPBE": -0.11}, {"member": "GaP, at two bonded surface atoms (bare Ga and bare P)", "r²SCAN+rVV10": -0.92, "HSE06-D3(BJ)": -1.08, "rev-vdW-DF2": -0.82, "RPBE": -0.2}, {"member": "InP, at two bonded surface atoms (bare In and bare P)", "r²SCAN+rVV10": -0.74, "HSE06-D3(BJ)": -0.89, "rev-vdW-DF2": -0.64, "RPBE": -0.08}], "agreement": {"margin": 0.03, "all methods but RPBE": {"on_each_member's_sign": {"agree": 3, "disagree": 0}, "on_each_pair's_order": {"agree": 2, "disagree": 0, "too_close_to_tell": 1}}, "all methods": {"on_each_member's_sign": {"agree": 3, "disagree": 0}, "on_each_pair's_order": {"agree": 2, "disagree": 0, "too_close_to_tell": 1}}, "HSE06-D3(BJ) against r²SCAN+rVV10": {"on_each_member's_sign": {"agree": 3, "disagree": 0}, "on_each_pair's_order": {"agree": 2, "disagree": 0, "too_close_to_tell": 1}, "mean_difference": -0.16, "mean_absolute_difference_as_percent_of_the_mean_size": 19.9, "mean_absolute_difference_in_changes_between_members_as_percent_of_their_mean_size": 11.1}, "rev-vdW-DF2 against r²SCAN+rVV10": {"on_each_member's_sign": {"agree": 3, "disagree": 0}, "on_each_pair's_order": {"agree": 2, "disagree": 0, "too_close_to_tell": 1}, "mean_difference": 0.09, "mean_absolute_difference_as_percent_of_the_mean_size": 11.2, "mean_absolute_difference_in_changes_between_members_as_percent_of_their_mean_size": 16.7}, "RPBE against r²SCAN+rVV10": {"on_each_member's_sign": {"agree": 3, "disagree": 0}, "on_each_pair's_order": {"agree": 2, "disagree": 0, "too_close_to_tell": 1}, "mean_difference": 0.673, "mean_absolute_difference_as_percent_of_the_mean_size": 83.8, "mean_absolute_difference_in_changes_between_members_as_percent_of_their_mean_size": 44.4}}}]}